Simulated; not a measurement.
{"formula": "LaPO4", "space_group": "P2_1/c", "property": "the electronic and static permittivities, Born charges and optical vibrations at Γ", "method": {"name": "the dielectric response, starting from the crystal as relaxed in revPBE+D3", "program": "our DFT code", "run_in": "revPBE+D3", "as_run": ["Our DFT code calculated the response to a field and the vibrations at Γ by perturbation theory in revPBE+D3, for the relaxed crystal."], "by_quantity": ["birefringence: revPBE+D3, of the electrons alone, at long wavelengths; in size", "refractive index: revPBE+D3, of the electrons alone, at long wavelengths"], "in_general": "Perturbation theory gives the electronic permittivity and, except in most magnets, the Born charges. Where it can't take the ground state's functional, another stands in. Harmonic vibrations give the ions' part. Against measurements, r²SCAN's electronic permittivity was typically 5% off (HSE06's 2%), at worst 31% high or 66% low, and the top frequency 3%. Across 120 crystals, r²SCAN's static permittivity was typically 4% off below 20, and 21% above. Our DFT code gives the electrons' response and force constants. A repeat uses VASP. Our own scripts take slopes where runs give only forces or Berry phases, impose symmetry and sum rules, find the modes, and apply Gonze and Lee's formulas."}, "notes": ["Our DFT code calculated the response to a field and the vibrations at Γ by perturbation theory in revPBE+D3, for the relaxed crystal."], "values": {"electronic_permittivity": 3.56, "static_permittivity": 13.1, "refractive_index": 1.888, "birefringence": 0.064, "lowest_optical_vibration_at_Γ_in_cm⁻¹": 84, "highest_vibration_at_Γ_without_the_longitudinal_shift_in_cm⁻¹": 1051, "highest_vibration_at_Γ_with_the_longitudinal_shift_in_cm⁻¹": 1127}, "structure": {"cell": {"a": 6.518, "b": 7.095, "c": 8.306, "beta": 126.48}, "sites": [["La", "4e", 0.1808, 0.1596, 0.2817], ["P", "4e", 0.3102, 0.6632, 0.1965], ["O", "4e", 0.1194, 0.6674, 0.6195], ["O", "4e", 0.1959, 0.5068, 0.2521], ["O", "4e", 0.3318, 0.6065, 0.0263], ["O", "4e", 0.4133, 0.2132, 0.1261]], "relaxed_in": "revPBE+D3", "starting_structure": "a measured one from the Crystallography Open Database"}, "notes_on_the_results": {"notes": ["Electronic permittivity ε∞, with the ions held: 3.48 along b, and from 3.49 to 3.72 in the plane of a and c, with a mean of 3.56. Well below the gap and above the vibrations, the mean gives a refractive index of 1.888, and the birefringence is 0.064.", "Born charges in e, as means over directions: La +4.33, P +3.59 (principal values +3.27, +3.35 and +4.16), O1 −2.00 (principal values −2.67, −1.81 and −1.54), O2 −1.99 (principal values −2.97, −1.98 and −1.02), O3 −1.97 (principal values −2.80, −1.89 and −1.23), O4 −1.95 (principal values −2.84, −2.02 and −1.00).", "Static permittivity, with the ions free and the cell held: 12.2 along b, and from 12.8 to 14.2 in the plane of a and c, with a mean of 13.1. Of the 9.50 that the ions add to the mean, 2.02 comes from the vibration at 192 cm⁻¹ (kinetic energy 48% O and 44% La), 1.31 from that at 143 cm⁻¹ (72% O and 19% La) and 1.18 from that at 167 cm⁻¹ (72% O and 20% La). The lowest vibration that adds 0.1 or more is at 87 cm⁻¹ (81% La and 14% O), and adds 0.17. The polar vibrations' mean frequency, weighted by what each adds and taken over inverse squares, is 171 cm⁻¹.", "Optical vibrations at Γ, without the longitudinal shift, run from 84 to 1051 cm⁻¹, and number 69. The lowest one's kinetic energy is 80% La and 15% O, and the highest one's 58% O and 42% P. With the field that a long polar wave brings, the highest frequency in any direction is 1127 cm⁻¹."]}, "run_times": {"this_calculation": ["Our DFT code, revPBE+D3 DFPT Γ-point phonons, permittivity and Born charges with their ground state (24 atoms, 36 k-points): 2.5 min on 16 vCPUs (AMD EPYC)."]}}